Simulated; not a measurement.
{"formula": "Pd8Sb2Te", "space_group": "C2/m", "property": "relaxed structure and formation energy", "method": {"name": "r²SCAN", "program": "our DFT code", "known_error": "On compounds other than oxides and halides in our tests, it missed measured formation enthalpies by 0.06 eV per atom and volumes by 1.6% on average. Its competing phases and elements may have used any of our builds. Put on one zero, their energies agreed within 0.13 meV per atom in nine of ten, but about one magnetic run in fifty ended in another state."}, "notes": ["A learned potential took the relaxation's first steps, and DFT finished it. No distortion of lower symmetry was looked for, except any that an order of spins or orbitals brings, so the crystal may be unstable against one.", "The values with spin–orbit coupling rest on a further run, with no atom moved. All the others leave it out. In our tests on six compounds, our DFT code and VASP differed by 0.01 eV per atom on average in the coupling's effect on the formation energy.", "The hull is built from a list of measured and predicted phases of these elements, in the same method. Most of those were relaxed by a learned potential and then loosely by DFT, which in a few left the potential's cell as it was.", "In our tests the cohesive energies of 22 transition metals missed by 0.4 eV per atom on average, and a compound carries its elements' errors in proportion.", "The states at the Fermi level are averaged over about 0.1 eV.", "A label such as Pd1 counts that element's sites, in the structure's order.", "The formation energy is relative to fcc Pd (ferromagnetic in r²SCAN, unlike the real metal; the moments lower that metal by about 10 meV per Pd atom), rhombohedral Sb and trigonal Te.", "Our list of phases has no other structure of this formula, so none was compared."], "structure": {"cell": {"a": 14.711, "b": 4.267, "c": 6.455, "beta": 111.66}, "sites": [["Pd", "4i", 0.0951, 0, 0.4476], ["Pd", "4i", 0.1685, 0, 0.9323], ["Pd", "4i", 0.3164, 0, 0.7353], ["Pd", "4i", 0.4755, 0, 0.2447], ["Sb", "4i", 0.3134, 0, 0.3236], ["Te", "2a", 0, 0, 0]], "relaxed_in": "r²SCAN", "before_relaxation": {"source": "a calculated one from the Alexandria database", "space_group": "C2/m", "cell": {"a": 14.802, "b": 4.273, "c": 6.538, "beta": 111.58}, "sites": [["Pd", "4i", 0.094, 0, 0.4496], ["Pd", "4i", 0.1695, 0, 0.9324], ["Pd", "4i", 0.32, 0, 0.7397], ["Pd", "4i", 0.4731, 0, 0.2428], ["Sb", "4i", 0.3113, 0, 0.3254], ["Te", "2a", 0, 0, 0]]}}, "values": {"formation_energy_eV_per_atom": -0.366, "energy_above_hull_meV_per_atom": 39, "cohesive_energy_eV_per_atom": 4.02, "band_gap_eV": 0.0, "states_at_fermi_level_per_eV_per_atom": 0.38, "unenhanced_sommerfeld_coefficient_mJ_per_K2_per_mol_of_atoms": 0.89, "density_g_per_cm3": 10.78, "volume_Å3_per_atom": 17.12, "magnetic_order": "none", "formation_energy_with_spin_orbit_eV_per_atom": -0.355, "band_gap_with_spin_orbit_eV": 0.0, "states_at_fermi_level_with_spin_orbit_per_eV_per_atom": 0.38, "dimensions_of_bonding": 3, "is_polar": false, "nearest_neighbours_Å": {"Pd–Sb": 2.62, "Pd–Te": 2.67}, "neighbours": {"Pd1": "2 Sb at 2.66 Å, 1 Te at 2.71 Å and 7 Pd at 2.77 to 3.11 Å", "Pd2": "3 Sb (1 at 2.64 and 2 at 2.77 Å), 1 Te at 2.67 Å and 8 Pd at 2.90 to 3.09 Å", "Pd3": "3 Sb (1 at 2.64 and 2 at 2.79 Å) and 8 Pd at 2.90 to 3.26 Å", "Pd4": "1 Sb at 2.62 Å, 2 Te at 2.76 Å and 9 Pd at 2.77 to 3.33 Å [1 more Sb at 3.32 Å]", "Sb": "9 Pd at 2.62 to 2.79 Å", "Te": "8 Pd (2 at 2.67, 2 at 2.71 and 4 at 2.76 Å) [distorted TePd₈ cube]"}, "lowest_mixture_of_other_formulas": [{"formula": "Pd20Sb7", "space_group": "R-3", "share_of_atoms": 0.573, "formation_energy_eV_per_atom": -0.439, "structure_is_from": "the Materials Project"}, {"formula": "Pd3Te2", "space_group": "R32", "share_of_atoms": 0.227, "formation_energy_eV_per_atom": -0.398, "structure_is_from": "OQMD"}, {"formula": "Pd5Sb", "space_group": "C2/m", "share_of_atoms": 0.2, "formation_energy_eV_per_atom": -0.315, "structure_is_by_analogy": true}], "energy_above_that_mixture_meV_per_atom": 39}, "notes_on_the_results": {"notes": ["No lower state came from starting with parallel spins."]}, "run_times": {"relaxation_and_ground_state": ["The learned potential PET-MAD, first guess at the structure, which DFT may not use (11 atoms): 13 s on 4 vCPUs (Intel Xeon).", "Our DFT code, r²SCAN single point, 2 runs (11 atoms): 15 s (48 k-points, spin-polarised) and 16 s (200 k-points, light settings) on 4 vCPUs (Intel Xeon).", "Our DFT code, r²SCAN single point, 3 runs (11 atoms): from 8 s (200 k-points, spin-polarised, light settings) to 13 s (480 k-points) on 16 vCPUs (AMD EPYC), summing to 29 s.", "Our DFT code, r²SCAN relaxation (11 atoms, 192 k-points, 7 steps): 23 s on 16 vCPUs (AMD EPYC).", "Our DFT code, r²SCAN single point with band energies (11 atoms, 243 k-points, bands at 338 k-points): 14 s on 16 vCPUs (AMD EPYC).", "Our DFT code, r²SCAN single point with density of states (11 atoms, 135 k-points, 1,080-point k-mesh for the density of states): 12 s on 16 vCPUs (AMD EPYC).", "Our DFT code, r²SCAN+SOC single point with density of states (11 atoms, 135 k-points, 1,080-point k-mesh for the density of states): 63 s on 16 vCPUs (AMD EPYC).", "Together these used 41 vCPU-minutes."]}}